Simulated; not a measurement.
{"series": "Ni(CH3N(CH3)CH2C(CH3)O)(dmap)* (dmap is 1-dimethylamino-2-propoxide, C5H12NO), on the clean faces of conductors", "what_changes": "the face", "about": "These values are gathered from the members' own records, and the series may have further members that aren't given here. A pair of members is compared in the methods that have both. The methods disagree on it if two put it in opposite orders, each by more than any stated margin, and it's otherwise too close to tell if one is within that margin. Signs are counted likewise. A percentage is null where the mean size is within the margin. Agreement between methods doesn't show that they're right.", "quantities": [{"quantity": "the energy of Ni(solid) + 10 CH4(g) + 2 H2O(g) + 2 NH3(g) → Ni(CH3N(CH3)CH2C(CH3)O)(dmap)* + 13.5 H2(g), in eV", "methods_and_checks": ["Plane-wave PAW DFT. rev-vdW-DF2 made the structures and vibrations, from starts that learned potentials proposed, and r²SCAN+rVV10, optB88-vdW and RPBE are single points on those structures. optB88-vdW is close kin to rev-vdW-DF2, so their agreement shows little, and RPBE has no dispersion, so it binds large fragments too weakly. A star marks what is adsorbed. Each fragment is alone in its cell on a clean face, where a film that grows is crowded and rough. Energies are electronic, with no zero-point energy unless they say so. Against 9 binding energies of H, O and small molecules on Ru, Rh and Ir, derived from measurements, the mean absolute error was 0.33 eV (29% of the mean size) in rev-vdW-DF2, 0.49 (43%) in r²SCAN+rVV10, 0.33 (29%) in optB88-vdW and 0.29 (25%) in RPBE. In rev-vdW-DF2, all of them were too strong. RPBE's error is mostly that of NH₃ and two alkanes, which it binds too weakly or not at all. In rev-vdW-DF2, 7 differences between them of over 0.2 eV (0.61 on average) were 25% off, and 100% had the right sign. So rev-vdW-DF2 missed our pass mark (0.2 eV and 25%, with differences under 50% off and 85% right in sign). Trends between faces are barely tested. No measured case had a halogen, a precursor or a large ligand, or was on Mo or a compound. In all 26 whole reactions that were checked against tabulated enthalpies (of metal halides, carbonyls and RuO₄), all four methods put the way from the gaseous precursor to the film too far uphill, by a mean 1.6 to 1.9 eV a molecule (47% to 57% of the mean size). Their spread doesn't show this error, and how it's shared among the steps is unknown."], "members": [{"member": "NiAl(100)", "rev-vdW-DF2": 4.61, "r²SCAN+rVV10": 5.51, "optB88-vdW": 4.12, "RPBE": 9.67}, {"member": "NiAl(110)", "rev-vdW-DF2": 7.5, "r²SCAN+rVV10": 8.36, "optB88-vdW": 7.06, "RPBE": 12.62}, {"member": "NiSi₂(111)", "rev-vdW-DF2": 7.04, "r²SCAN+rVV10": 7.88, "optB88-vdW": 6.62, "RPBE": 11.86}, {"member": "Ni₂Al₃(10-11)", "note": "It is 0.31 eV higher in rev-vdW-DF2 in the lowest pose found with no bond past the usual limit.", "rev-vdW-DF2": 5.07, "r²SCAN+rVV10": 6.06, "optB88-vdW": 4.59, "RPBE": 10.02}, {"member": "δ-Ni₂Si(100)", "rev-vdW-DF2": 6.83, "r²SCAN+rVV10": 7.54, "optB88-vdW": 6.53, "RPBE": 12.14}], "agreement": {"margin": 0.05, "all methods but RPBE": {"on_each_member's_sign": {"agree": 5, "disagree": 0}, "on_each_pair's_order": {"agree": 10, "disagree": 0}}, "all methods": {"on_each_member's_sign": {"agree": 5, "disagree": 0}, "on_each_pair's_order": {"agree": 9, "disagree": 1}}, "r²SCAN+rVV10 against rev-vdW-DF2": {"on_each_member's_sign": {"agree": 5, "disagree": 0}, "on_each_pair's_order": {"agree": 10, "disagree": 0}, "mean_difference": 0.86, "mean_absolute_difference_as_percent_of_the_mean_size": 13.8, "mean_absolute_difference_in_changes_between_members_as_percent_of_their_mean_size": 8.0}, "optB88-vdW against rev-vdW-DF2": {"on_each_member's_sign": {"agree": 5, "disagree": 0}, "on_each_pair's_order": {"agree": 10, "disagree": 0}, "mean_difference": -0.426, "mean_absolute_difference_as_percent_of_the_mean_size": 6.9, "mean_absolute_difference_in_changes_between_members_as_percent_of_their_mean_size": 5.7}, "RPBE against rev-vdW-DF2": {"on_each_member's_sign": {"agree": 5, "disagree": 0}, "on_each_pair's_order": {"agree": 9, "disagree": 1}, "mean_difference": 5.05, "mean_absolute_difference_as_percent_of_the_mean_size": 81.4, "mean_absolute_difference_in_changes_between_members_as_percent_of_their_mean_size": 14.8}}}]}